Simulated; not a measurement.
{"formula": "C12H8Ag3N3O7", "space_group": "P-1", "property": "electric field gradients and quadrupole couplings", "method": {"name": "r²SCAN+rVV10", "program": "dft", "known_error": "In our tests on 74 crystals, 83 quadrupole couplings of various elements lay typically 10% from the measured ones, and within 25% four times in five, though small ones can be far off."}, "notes": ["The gradients are for atoms at rest. Vzz is the tensor's principal value of largest size. A coupling is the size of eQVzz/h, for the isotope's tabulated quadrupole moment Q (Stone, IAEA, INDC(NDS)-0833, 2021). A site's number counts its element's sites in the structure's order.", "Our tests had no ²H, and no ¹⁴N in a molecule. Where water or a CH₃, NH₃ or NH₄ group turns, a measured coupling is an average, and can be far smaller.", "The remaining notes are on the crystal's structure and ground state.", "r²SCAN+rVV10 puts Cu's and Ag's filled d levels too high, so such a compound's gap is typically 0.6 to 1.1 eV too narrow, and can close."], "caution": "Some of these results are doubtful; see the notes after them.", "values": {"sites": {"Ag1": {"Vzz_1e21_V_per_m2": -14.0, "asymmetry": 0.35}, "Ag2": {"Vzz_1e21_V_per_m2": -15.6, "asymmetry": 0.2}, "Ag3": {"Vzz_1e21_V_per_m2": -17.3, "asymmetry": 0.36}, "C1": {"Vzz_1e21_V_per_m2": 3.17, "asymmetry": 0.89}, "C2": {"Vzz_1e21_V_per_m2": 3.24, "asymmetry": 0.4}, "C3": {"Vzz_1e21_V_per_m2": 3.42, "asymmetry": 0.3}, "C4": {"Vzz_1e21_V_per_m2": 3.29, "asymmetry": 0.09}, "C5": {"Vzz_1e21_V_per_m2": 3.11, "asymmetry": 0.05}, "C6": {"Vzz_1e21_V_per_m2": 3.39, "asymmetry": 0.3}, "C7": {"Vzz_1e21_V_per_m2": 3.19, "asymmetry": 0.04}, "C8": {"Vzz_1e21_V_per_m2": 3.16, "asymmetry": 0.86}, "C9": {"Vzz_1e21_V_per_m2": 3.31, "asymmetry": 0.4}, "C10": {"Vzz_1e21_V_per_m2": 3.02, "asymmetry": 0.85}, "C11": {"Vzz_1e21_V_per_m2": 3.27, "asymmetry": 0.94}, "C12": {"Vzz_1e21_V_per_m2": 3.16, "asymmetry": 0.06}, "O1": {"Vzz_1e21_V_per_m2": -10.7, "asymmetry": 0.89, "isotope": "17O", "quadrupole_coupling_size_MHz": 6.6, "highest_NQR_line_MHz": 1.78}, "O2": {"Vzz_1e21_V_per_m2": -10.4, "asymmetry": 0.83, "isotope": "17O", "quadrupole_coupling_size_MHz": 6.44, "highest_NQR_line_MHz": 1.75}, "O3": {"Vzz_1e21_V_per_m2": 21.3, "asymmetry": 0.82, "isotope": "17O", "quadrupole_coupling_size_MHz": 13.2, "highest_NQR_line_MHz": 3.6}, "O4": {"Vzz_1e21_V_per_m2": -10.7, "asymmetry": 0.9, "isotope": "17O", "quadrupole_coupling_size_MHz": 6.6, "highest_NQR_line_MHz": 1.78}, "O5": {"Vzz_1e21_V_per_m2": -11.7, "asymmetry": 0.79, "isotope": "17O", "quadrupole_coupling_size_MHz": 7.25, "highest_NQR_line_MHz": 1.99}, "O6": {"Vzz_1e21_V_per_m2": 21.5, "asymmetry": 0.76, "isotope": "17O", "quadrupole_coupling_size_MHz": 13.3, "highest_NQR_line_MHz": 3.67}, "O7": {"Vzz_1e21_V_per_m2": 21.5, "asymmetry": 0.79, "isotope": "17O", "quadrupole_coupling_size_MHz": 13.3, "highest_NQR_line_MHz": 3.64}, "N1": {"Vzz_1e21_V_per_m2": -6.8, "asymmetry": 0.3, "Vzz_axis": "at 59° to its shortest bond (to C)", "isotope": "14N", "quadrupole_coupling_size_MHz": 3.36, "highest_NQR_line_MHz": 2.78}, "N2": {"Vzz_1e21_V_per_m2": -0.44, "asymmetry": 0.38, "Vzz_axis": "at 89° to its shortest bond (to O)", "isotope": "14N", "quadrupole_coupling_size_MHz": 0.215, "highest_NQR_line_MHz": 0.182}, "N3": {"Vzz_1e21_V_per_m2": -5.95, "asymmetry": 0.22, "Vzz_axis": "at 58° to its shortest bond (to C)", "isotope": "14N", "quadrupole_coupling_size_MHz": 2.94, "highest_NQR_line_MHz": 2.37}, "H1": {"Vzz_1e21_V_per_m2": 2.73, "asymmetry": 0.08, "isotope": "2H", "quadrupole_coupling_size_MHz": 0.189, "highest_NQR_line_MHz": 0.145}, "H2": {"Vzz_1e21_V_per_m2": 2.89, "asymmetry": 0.04, "isotope": "2H", "quadrupole_coupling_size_MHz": 0.199, "highest_NQR_line_MHz": 0.152}, "H3": {"Vzz_1e21_V_per_m2": 2.89, "asymmetry": 0.03, "isotope": "2H", "quadrupole_coupling_size_MHz": 0.2, "highest_NQR_line_MHz": 0.152}, "H4": {"Vzz_1e21_V_per_m2": 2.89, "asymmetry": 0.03, "isotope": "2H", "quadrupole_coupling_size_MHz": 0.199, "highest_NQR_line_MHz": 0.151}, "H5": {"Vzz_1e21_V_per_m2": 2.94, "asymmetry": 0.08, "isotope": "2H", "quadrupole_coupling_size_MHz": 0.203, "highest_NQR_line_MHz": 0.157}, "H6": {"Vzz_1e21_V_per_m2": 2.66, "asymmetry": 0.1, "isotope": "2H", "quadrupole_coupling_size_MHz": 0.184, "highest_NQR_line_MHz": 0.143}, "H7": {"Vzz_1e21_V_per_m2": 2.76, "asymmetry": 0.08, "isotope": "2H", "quadrupole_coupling_size_MHz": 0.191, "highest_NQR_line_MHz": 0.147}, "H8": {"Vzz_1e21_V_per_m2": 2.91, "asymmetry": 0.04, "isotope": "2H", "quadrupole_coupling_size_MHz": 0.201, "highest_NQR_line_MHz": 0.153}}}, "structure": {"cell": {"a": 7.91, "b": 10.168, "c": 10.408, "alpha": 64.44, "beta": 71.38, "gamma": 82.15}, "sites": [["Ag", "2i", 0.0117, 0.369, 0.4746], ["Ag", "2i", 0.2504, 0.1224, 0.5019], ["Ag", "2i", 0.3616, 0.3882, 0.5131], ["C", "2i", -0.0022, 0.0793, 0.2023], ["C", "2i", 0.0288, 0.8161, 0.0455], ["C", "2i", 0.0466, 0.2678, 0.7893], ["C", "2i", 0.0699, 0.1615, 0.0513], ["C", "2i", 0.1963, 0.8801, 0.986], ["C", "2i", 0.2285, 0.3609, 0.1887], ["C", "2i", 0.2414, 0.5356, 0.923], ["C", "2i", 0.2592, 0.9625, 0.8339], ["C", "2i", 0.3099, 0.4169, 0.0226], ["C", "2i", 0.33, 0.5847, 0.7723], ["C", "2i", 0.457, 0.5953, 0.1861], ["C", "2i", 0.462, 0.3502, 0.9657], ["O", "2i", 0.0569, 0.7152, 0.2866], ["O", "2i", 0.1023, 0.4339, 0.2357], ["O", "2i", 0.14, 0.8752, 0.4901], ["O", "2i", 0.2064, 0.3088, 0.7425], ["O", "2i", 0.2982, 0.2469, 0.2647], ["O", "2i", 0.3315, 0.7207, 0.4303], ["O", "2i", 0.4235, 0.9072, 0.4407], ["N", "2i", 0.1642, 0.9828, 0.7409], ["N", "2i", 0.2982, 0.8351, 0.4526], ["N", "2i", 0.4793, 0.5221, 0.7178], ["H", "2i", 0.0704, 0.0601, 0.2812], ["H", "2i", 0.1223, 0.5904, 0.9618], ["H", "2i", 0.2029, 0.2058, 1.0079], ["H", "2i", 0.274, 0.8692, 0.0588], ["H", "2i", 0.2795, 0.6775, 0.6931], ["H", "2i", 0.3364, 0.6434, 0.2335], ["H", "2i", 0.388, 1.0159, 0.7829], ["H", "2i", 0.4828, 0.7421, 0.9583]], "relaxed_in": "r²SCAN+rVV10", "starting_structure": "a measured one from the Crystallography Open Database"}, "ground_state": {"method": "r²SCAN+rVV10", "program": "dft", "energy_above_hull_meV_per_atom": 361, "magnetic_order": "none"}, "notes_on_the_results": {"notes": ["By Löwdin's projections, N1's p orbital along the axis of Vzz holds 1.55 electrons, and the two across it 1.18 each on average; N2's p orbital along the axis of Vzz holds 1.17 electrons, and the two across it 0.98 each on average; N3's p orbital along the axis of Vzz holds 1.54 electrons, and the two across it 1.19 each on average. These counts move charge from anions to cations, so they compare only between sites with like neighbours, and to about 0.03 electron. In our tests such counts followed large changes of a gradient, but not always those of about 10%.", "Where the asymmetry is near 1, Vzz's sign and axis say little.", "The remaining notes are on the crystal's structure and ground state.", "Its volume ends 6% smaller than in the measured structure from which it began. The calculation leaves out thermal and zero-point expansion."]}, "run_times": {"this_property": ["r²SCAN+rVV10 single point with electric field gradients (66 atoms, 60 k-points): 34 s on 16 vCPUs (AMD EPYC).", "r²SCAN+rVV10 single point (66 atoms, 60 k-points): 74 s on 16 vCPUs (AMD EPYC).", "Together these used 29 vCPU-minutes."]}}